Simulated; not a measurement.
{"formula": "AgNi2F6", "space_group": "P-1", "property": "refractive index and optical absorption", "method": {"name": "r²SCAN+U by independent particles, moved to HSE06's gap, without excitons, local fields, phonons or spin–orbit coupling", "program": "dft", "known_error": "We have no test on magnets, and in our tests on 54 other crystals with direct gaps over 1.2 eV, it missed the refractive index measured below the gap by 3% on average."}, "notes": ["HSE06 can hold up moments and open a false gap in a compound that is really a metal, as many with one d electron or a mixed valence are.", "The onsets share the error of HSE06's gap. In our tests on 44 magnetic insulators of 3d metals, HSE06 missed the measured gap, mostly an edge of absorption, by 0.7 eV on average, and was usually too wide.", "Coordinates of k are in the reciprocal axes of the conventional cell.", "The remaining notes are on the crystal's structure and ground state.", "r²SCAN+U can choose the wrong magnetic order, or give one to a crystal that really has none."], "caution": "Some of these results are doubtful; see the notes after them.", "structure": {"cell": {"a": 4.653, "b": 9.117, "c": 9.235, "alpha": 119.06, "beta": 93.68, "gamma": 90.02}, "sites": [["Ag", "1a", 0, 0, 0], ["Ag", "2i", 0.4994, 0.6677, 0.3344], ["Ni", "2i", 0.0001, 0.9992, 0.3359], ["Ni", "2i", 0.0123, 0.6597, 0.6631], ["Ni", "2i", 0.0126, 0.656, 0.9953], ["F", "2i", 0.208, 0.1273, 0.8943], ["F", "2i", 0.2149, 0.1266, 0.2427], ["F", "2i", 0.219, 0.4494, 0.2324], ["F", "2i", 0.2218, 0.7944, 0.5838], ["F", "2i", 0.2282, 0.4491, 0.9129], ["F", "2i", 0.2286, 0.1045, 0.557], ["F", "2i", 0.2322, 0.7885, 0.2272], ["F", "2i", 0.2332, 0.4476, 0.5513], ["F", "2i", 0.2402, 0.7411, 0.8763]], "relaxed_in": "r²SCAN+U (U = 2.4 eV on Ni)", "starting_structure": "a calculated one from the Alexandria database"}, "values": {"refractive_index_at_long_wavelengths": 1.73, "electronic_permittivity": 2.98, "refractive_index_at_589_nm": 1.93, "refractive_index_at_589_nm_by_polarisation": {"at 43° from a": 1.67, "at 40° from b": 2.02, "at 34° from c": 2.09}, "birefringence_at_long_wavelengths": 0.21, "birefringence_at_589_nm": 0.418, "abbe_number": null, "onset_of_direct_absorption_at_1_per_μm_eV": 2.1, "onset_above_band_gap_eV": 0.18, "onset_of_direct_absorption_at_10_per_μm_eV": 2.97, "direct_absorption_at_589_nm_per_μm": 1.1, "efficiency_of_an_ideal_solar_cell_0.5_μm_thick_by_direct_absorption_percent": 17.5}, "ground_state": {"method": "r²SCAN+U", "program": "dft", "energy_above_hull_meV_per_atom": 75, "magnetic_order": "ferrimagnetic", "kind_of_order_is_decided_in_this_method": false}, "notes_on_the_results": {"notes": ["Every transition is moved up by 1.56 eV, which makes the least direct gap 2.04 eV, as in HSE06. The band gap in HSE06 is 1.92 eV, and without phonons nothing is absorbed between the two.", "The transition across r²SCAN+U's least direct gap, at the zone-boundary point k = (0.5, 0, 0), is forbidden or nearly so: its Kane energy 2|p|²/m is under 0.01 eV. No transition at that point up to 3.0 eV higher has a mean Kane energy of 1 eV.", "Some polarisation reaches 1 per μm at 2.05 eV, and at 2.24 eV all of them do, a spread of 0.19 eV. The first polarisation lies at 28° from b and the last at 39° from a, 78° apart.", "Up to 9 eV, the mean ε₂, smoothed by 0.1 eV, has peaks of 0.49 at 2.3 eV, 2.6 at 3.3 eV, 0.93 at 5.9 eV and 0.69 at 7.0 eV.", "Light of 589 nm lies above the direct gap, so the index there is the real part of a complex one, which we haven't tested and which can change fast with the wavelength. The mean index rises by 0.0864 from 656 to 486 nm, for an Abbe number of 10.8, which doesn't count, since the crystal absorbs at or near those wavelengths.", "Sunlight (AM1.5G) offers 16.6 mA/cm² above the band gap of 1.92 eV, of which a film 500 nm thick on a mirror, with no reflection at its front, absorbs 11.8 by direct transitions. With only the radiative loss of a perfect absorber with that gap, a film's efficiency would be 17.5%. That is as uncertain as the absorption near the edge.", "The shift exceeds the gap that it corrects, so the strength of the absorption near the edge is uncertain. Where that absorption is strong, the index is uncertain too, even at long wavelengths. In a magnet one shift for all transitions is crude, and those within an ion's own shell, which colour many such crystals, are missing.", "The remaining notes are on the crystal's structure and ground state.", "The crystal's relaxation began in space group P-3m1 with 27 atoms in the primitive cell, and didn't keep that symmetry.", "Another structure of this formula, one from Alexandria in space group P4_2/mnm, lies 32 meV per atom below the crystal.", "The magnetic order is undecided, since the states that were compared may fill their orbitals differently.", "The crystal has moments on Ag, which has no U, and in our tests on such compounds the gap in r²SCAN+U was typically a third of HSE06's."]}, "run_times": {"this_property": ["HSE06 single point with band energies (27 atoms, 30 k-points, bands at 6 k-points, spin-polarised): 3.7 min on 16 vCPUs (Intel Xeon).", "r²SCAN+U single point with independent-particle optics (27 atoms, 112 k-points, 56-point k-mesh for the optics, 257 bands, k·p interpolation between the k-points, spin-polarised): 4.0 min on 16 vCPUs (Intel Xeon).", "r²SCAN+U single point with independent-particle optics (27 atoms, 112 k-points, 1 k-point for the optics, 61 empty bands, spin-polarised): 3.5 min on 16 vCPUs (Intel Xeon).", "Together these used 3.0 vCPU-hours."]}}